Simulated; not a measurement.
{"formula": "NaAg2RuBr8", "space_group": "P2/m", "property": "Bader charges", "method": {"name": "r²SCAN+rVV10, with Bader's analysis of the density", "program": "our DFT code", "known_error": "In our tests on over 100 crystals, our DFT code's and VASP's mean charges of an element differed by 0.01 e in the median, and by about 0.3 e at most, in perchlorates, where our DFT code's match a calculation with all the electrons."}, "notes": ["Sites are numbered by element in the order of the structure's list, and are given only where an element's atoms differ by 0.05 e or more.", "A Bader charge is not an oxidation state: in a salt it's usually smaller, and in an alloy it also counts how the atoms share the space.", "Our own script averages the atoms' charges, and gives any maximum of the density on a bond between two like atoms of a non-metal or metalloid to those atoms.", "Electrons between the atoms, as in an electride, count as an atom's unless the density has a maximum there.", "The remaining notes are on the crystal's structure and ground state.", "Without a U, r²SCAN+rVV10 can turn an insulating oxide or halide with moments into a metal.", "r²SCAN+rVV10 can give a metal moments that are too large, or that the real one lacks, and can choose the wrong order."], "caution": "The crystal's structure or ground state is in some doubt; see the notes after the results.", "values": {"mean_charges_e": {"Na": 0.87, "Ag": 0.59, "Ru": 1.07, "Br": -0.39}, "charges_of_unlike_sites_e": {"Br1": -0.45, "Br2": -0.29, "Br3": -0.41}, "mean_basin_volumes_Å3": {"Na": 9.1, "Ag": 18.9, "Ru": 14.1, "Br": 32.5}}, "structure": {"cell": {"a": 6.423, "b": 7.982, "c": 6.822, "beta": 113.11}, "sites": [["Na", "1a", 0, 0, 0], ["Ag", "2k", 0, 0.2355, 0.5], ["Ru", "1b", 0, 0.5, 0], ["Br", "2m", 0.2695, 0, 0.7475], ["Br", "2n", 0.2198, 0.5, 0.7688], ["Br", "4o", 0.2593, 0.2842, 0.2323]], "relaxed_in": "r²SCAN+rVV10", "starting_structure": "a calculated one from the Alexandria database"}, "ground_state": {"method": "r²SCAN+rVV10", "program": "our DFT code", "energy_above_hull_meV_per_atom": 10, "magnetic_order": "antiferromagnetic"}, "notes_on_the_results": {"notes": ["The remaining notes are on the crystal's structure and ground state.", "The ground state leaves out spin–orbit coupling, which is strong on Ru, and can change or remove the moments, and with them the order and any gap."]}, "run_times": {"this_property": ["Our DFT code, r²SCAN+rVV10 single point with Bader charges (24 atoms, 168 k-points, spin-polarised): 5.4 min on 16 vCPUs (Intel Xeon)."]}}